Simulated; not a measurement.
{"formula": "LiBiMgF6", "space_group": "P-31c", "property": "refractive index and optical absorption", "method": {"name": "r²SCAN with spin–orbit coupling, by independent particles, with the shift that would give HSE06's gap without the coupling, and without excitons, local fields or phonons", "program": "dft", "known_error": "In our tests it missed 15 measured gaps of compounds of Tl, Pb or Bi by 0.4 eV on average, mostly too low, and eight refractive indices were 4% too high."}, "notes": ["Each transition is smeared by 0.1 eV, which limits how well an onset is placed.", "The remaining notes are on the crystal's structure and ground state.", "Without spin–orbit coupling, the gap in r²SCAN of a compound of Pb, Bi or Po can be far wider than the real one, as it is in PbTe and Bi₂Te₃.", "With spin–orbit coupling a gap in r²SCAN is usually too narrow, so it needn't be nearer the real one than the gap without."], "structure": {"cell": {"a": 5.147, "c": 9.881}, "sites": [["Li", "2c", "1/3", "2/3", 0.25], ["Bi", "2b", 0, 0, 0], ["Mg", "2d", "2/3", "1/3", 0.25], ["F", "12i", 0.0052, 0.3584, 0.6383]], "relaxed_in": "r²SCAN", "starting_structure": "a calculated one from the Alexandria database"}, "values": {"refractive_index_at_long_wavelengths": 1.61, "electronic_permittivity": 2.6, "refractive_index_at_589_nm": 1.63, "refractive_index_at_589_nm_by_polarisation": {"across c": 1.63, "along c": 1.64}, "birefringence_at_long_wavelengths": 0.01, "birefringence_at_589_nm": 0.011, "abbe_number": 37, "onset_of_direct_absorption_at_1_per_μm_eV": 5.54, "onset_above_band_gap_eV": 0.02, "onset_of_direct_absorption_at_10_per_μm_eV": 5.63, "direct_absorption_at_589_nm_per_μm": 0, "efficiency_of_an_ideal_solar_cell_0.5_μm_thick_by_direct_absorption_percent": 0.0}, "ground_state": {"method": "r²SCAN", "program": "dft", "energy_above_hull_meV_per_atom": 24, "magnetic_order": "none"}, "notes_on_the_results": {"notes": ["Every transition is moved up by 0.94 eV, which without the coupling would make the least direct gap 6.73 eV, as in HSE06. The coupling narrows r²SCAN's least direct gap by 1.19 eV, to 4.60 eV, which the shift makes 5.54 eV. It narrows r²SCAN's band gap by 1.13 eV, and the same change turns the 6.65 eV in HSE06 into 5.52 eV.", "Up to 13 eV, the mean ε₂, smoothed by 0.1 eV, has peaks of 3.1 at 6.0 eV, 4.4 at 8.3 eV and 2.3 at 10.1 eV.", "Without the coupling, by the same functional and shift, absorption would reach 1 per μm at 6.73 eV, which is 0.08 eV above its band gap of 6.65 eV; the index at 589 nm would be 1.61; the Abbe number would be 47.2; a film's efficiency would be 0.0%."]}, "run_times": {"this_property": ["r²SCAN single point (18 atoms, 48 k-points): 9 s on 4 vCPUs (Intel Xeon).", "HSE06 single point with band energies (18 atoms, 32 k-points, bands at 2 k-points): 27 s on 16 vCPUs (Intel Xeon).", "r²SCAN+SOC single point with band energies (18 atoms, 48 k-points, with a search for the band edges over many further k-points): 14 s on 16 vCPUs (Intel Xeon).", "r²SCAN+SOC single point with independent-particle optics (18 atoms, 75 k-points, 4,800-point k-mesh for the optics, 248 bands): 20 min on 16 vCPUs (Intel Xeon).", "r²SCAN single point with independent-particle optics (18 atoms, 75 k-points, 4,800-point k-mesh for the optics, 124 bands): 87 s on 16 vCPUs (Intel Xeon).", "r²SCAN single point with independent-particle optics (18 atoms, 75 k-points, 124 bands, k·p interpolation between the k-points): 51 s on 4 vCPUs (Intel Xeon).", "Together these used 6.0 vCPU-hours."]}}